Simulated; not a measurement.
{"material": "amorphous Si₄₇B₃₄P₁₉ oxide", "nominal_atomic_percent": {"B": 11.62, "O": 65.81, "P": 6.5, "Si": 16.07}, "how_its_cells_were_made": "The learned potential PET-MAD-S 1.6 cooled 6 melts of about 100 atoms (starting temperature 4000 to 4500 K) at 110 to 120 K/ps, with its pressure corrected to DFT's, to 45% of their starting temperature, and then to 300 K in a few ps. VASP, in r²SCAN+rVV10 without spin, then relaxed each glass's atoms and volume at 0 K. Springs kept the hot anions from pairing. So fast a quench leaves more disorder than a real glass has, and the composition may really crystallise or unmix.", "cell": "Number 2 of 6. One cell's values scatter about the glass's.", "atoms_in_the_cell": {"B": 11, "O": 66, "P": 7, "Si": 16}, "structure": {"method": "A learned potential's quench, last relaxed in r²SCAN+rVV10 by our DFT code.", "cubic_cell_side_angstrom": 11.081, "positions_angstrom": {"B": [[3.26, 10.38, 5.83], [0.18, 10.56, 4.44], [0.49, 1.7, 0.96], [7.69, 6.55, 8.98], [8.37, 0.18, 7.3], [9.3, 3.57, 4.21], [3.76, 1.85, 9.5], [5.15, 3.96, 5.91], [5.59, 8.05, 8.45], [0.66, 8.56, 3.12], [7.71, 5.36, 3.54]], "O": [[8.21, 6.68, 10.25], [7.27, 6.62, 3.76], [6.26, 3.2, 6.0], [10.26, 8.12, 3.45], [2.32, 9.43, 5.94], [3.67, 9.53, 2.92], [6.16, 7.67, 5.82], [4.31, 2.77, 10.38], [10.64, 2.6, 0.51], [9.89, 7.34, 5.86], [3.66, 7.24, 5.35], [2.12, 5.03, 5.03], [8.18, 7.73, 1.47], [2.65, 9.74, 0.37], [10.57, 5.18, 7.23], [3.49, 0.6, 9.94], [8.07, 2.35, 10.81], [4.03, 3.32, 5.4], [5.68, 4.41, 8.95], [1.29, 0.99, 0.11], [0.27, 0.81, 4.75], [7.47, 9.07, 10.52], [5.5, 9.38, 8.83], [1.81, 2.94, 6.44], [10.48, 7.48, 8.41], [9.98, 1.18, 9.53], [6.25, 1.44, 1.13], [3.05, 0.56, 6.29], [5.36, 7.25, 0.03], [6.94, 4.5, 2.8], [0.84, 8.29, 1.76], [6.07, 9.11, 3.6], [10.5, 9.74, 5.34], [7.92, 10.26, 8.12], [8.88, 4.87, 4.06], [8.17, 5.6, 8.15], [4.64, 5.64, 1.94], [3.44, 2.25, 8.25], [8.44, 0.15, 0.93], [10.6, 3.27, 3.94], [1.46, 7.79, 4.02], [2.08, 2.67, 4.04], [8.7, 3.28, 7.14], [9.81, 8.49, 10.74], [8.45, 2.59, 4.67], [5.31, 0.39, 3.33], [6.7, 0.4, 10.08], [4.84, 3.0, 2.52], [4.56, 7.41, 7.83], [6.81, 7.45, 8.5], [1.22, 7.97, 10.26], [9.72, 0.36, 7.17], [8.27, 8.84, 4.82], [5.15, 5.27, 6.23], [6.01, 4.14, 0.38], [3.6, 0.94, 1.44], [3.91, 5.19, 10.68], [1.32, 7.15, 6.63], [4.51, 10.15, 5.24], [0.66, 1.53, 2.28], [0.73, 10.0, 3.38], [1.06, 1.04, 8.01], [0.03, 9.95, 8.97], [9.77, 3.86, 9.43], [7.5, 1.0, 6.64], [2.96, 7.09, 0.88]], "P": [[9.77, 8.47, 4.82], [5.04, 4.15, 10.22], [2.5, 3.64, 5.21], [4.3, 6.43, 0.59], [8.38, 7.98, 0.06], [4.79, 10.01, 3.71], [7.46, 0.99, 0.27]], "Si": [[10.94, 8.48, 9.58], [2.32, 1.62, 7.25], [4.96, 1.42, 2.11], [2.18, 7.85, 5.43], [9.64, 2.52, 10.33], [5.61, 4.31, 1.96], [7.71, 2.52, 6.11], [0.57, 2.07, 3.77], [9.31, 4.48, 8.01], [10.91, 6.75, 7.03], [2.74, 0.25, 0.26], [6.91, 8.0, 4.45], [1.91, 8.33, 0.6], [10.76, 0.33, 8.41], [6.9, 10.02, 9.35], [4.85, 6.84, 6.33]]}}, "density": {"method": "The volume that VASP's r²SCAN+rVV10 gave after the learned potential's quench.", "known_error": "It was 4% from the measured density (root mean square) in 45 oxide glasses and dense films.", "g_per_cm3": 2.25}, "thermal_conductivity": {"method": "Calculated by the harmonic theory of Allen and Feldman, in r²SCAN+rVV10 without spin, by our plane-wave PAW DFT code. That relaxed the cell's atoms again at its volume, to 0.003 eV/Å, and found its force constants by perturbation theory, at 500 eV and Γ. They were interpolated to 4×4×4 wavevectors, with the long-ranged forces of the Born charges. A mode's diffusivity sums its couplings to the others by the heat flux, and we gave that sum's delta function a Gaussian's standard deviation of 1.6 meV, which is four spacings of the lower half of the modes. The modes have Bose–Einstein statistics, and the structure is frozen at every temperature. Anharmonicity, the long free paths of sound waves, any electrons' heat and a film's interfaces are left out.", "known_error": "It usually reads low, and it failed its check on films. For about 55 bulk oxide glasses at room temperature, it gave a median 0.8 of the measured value, and 0.65 to 1.1 for eight in ten. About a quarter of those were measured as diffusivities, which we multiplied by our own heat capacities. For 19 oxide and nitride films the median was 0.8 too, but that range was 0.5 to 1.6, and it predicted the changes between one laboratory's films no better than assuming none. In–Zn and In–Ga–Zn oxides read 0.45 to 0.75, and no oxide of Hf or Zr could be checked. Other temperatures are nearly unchecked, and the cold values can be much lower still, as Si₃N₄'s was at 100 K.", "at_300_k_w_per_m_k": 0.76, "along_x_y_and_z_at_300_k_w_per_m_k": [0.801, 0.851, 0.628], "by_temperature_w_per_m_k": {"100 K": 0.386, "150 K": 0.525, "200 K": 0.626, "250 K": 0.701, "300 K": 0.76, "400 K": 0.844, "500 K": 0.9, "600 K": 0.938}}, "dielectric_response": {"method": "Perturbation theory in r²SCAN+rVV10 by our DFT code, on a shifted 2×2×2 mesh, with the ions' part from the harmonic modes at Γ. One soft mode can dominate that part in a cell.", "known_error": "These weren't themselves checked against measurements. In 356 oxide cells both constants were a median 2% above those of a method in VASP, whose static constant erred by about 25% against measured oxides. That one was 1.6 to 1.8 times too high for five of nine films with much La or Zr, and only 0.4 to 0.6 of the four highest measured constants, those of Nb₂O₅, SrTa₂O₆, LaLuO₃ and a bismuth borate.", "electronic_dielectric_constant": 2.22, "static_dielectric_constant": 3.99, "mean_born_charges_e": {"B": 2.33, "O": -1.56, "P": 3.38, "Si": 3.38}}, "run_times": ["r²SCAN+rVV10 relaxation, perturbation theory with a field and Allen–Feldman sums in our DFT code (100 atoms): 353 s on 16 vCPUs (AMD EPYC)."]}